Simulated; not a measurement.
{"formula": "Ba3YIr2O9", "space_group": "P6_3/mmc", "property": "surface energy and work function", "of": {"face": "(0 0 0 1)", "terminations": ["BaO3, with Ir at 1.24 Å beneath it as cut", "Ir, with BaO3 at 1.11 Å beneath it as cut"]}, "method": {"name": "r²SCAN on a slab", "program": "dft", "known_error": "In our r²SCAN tests on four faces of Fe and Ni, work functions were 0.25 to 1.0 eV too low, and Fe's mean surface energy matched measurement; other magnets' are untested."}, "notes": ["The slab was started in the crystal's magnetic order, and no other was tried at the face.", "The surface stress is rough: in our test on one face of a metal, it went from 0.8 to 1.9 N/m with the mesh and the thickness.", "The cut breaks 20.0 Ba–O (2.90 to 2.97 Å), 10.0 Ir–O (2.03 Å) and 3.3 Ir–Ir (2.48 Å) bonds per nm², for the two new faces together.", "The slab's two sides differ, so its energy and stress are their means, and any pair of numbers is in the order of the terminations.", "The slab is bare and stoichiometric. A learned potential (PET-OMat) chose its cut and starting positions, from which r²SCAN relaxed it, with its middle held. A reconstruction may have been missed, and no other thickness was tried.", "The values leave out spin–orbit coupling.", "The remaining notes are on the crystal's structure and ground state.", "Without a U, r²SCAN can turn an insulating oxide or halide with moments into a metal.", "r²SCAN can give a metal moments that are too large, or that the real one lacks, and can choose the wrong order."], "caution": "The crystal's structure or ground state is in some doubt; see the notes after the results.", "values": {"mean_surface_energy_J_per_m2": 1.33, "work_function_eV": [4.21, 4.58], "mean_tensile_surface_stress_averaged_over_directions_N_per_m": -1.1, "outer_atoms_move_out_from_slab_middle_A": [{"Ba": -0.05, "O": -0.17}, {"Ir": -0.75}]}, "structure": {"cell": {"a": 5.885, "c": 14.542}, "sites": [["Ba", "2b", 0, 0, 0.25], ["Ba", "4f", "1/3", "2/3", 0.0926], ["Y", "2a", 0, 0, 0], ["Ir", "4f", "1/3", "2/3", 0.6648], ["O", "6h", 0.5086, 0.0172, 0.25], ["O", "12k", 0.1766, 0.3532, 0.5873]], "relaxed_in": "r²SCAN", "starting_structure": "a calculated one from the Materials Project", "slab": {"atoms": 30, "thickness_A": 14.5, "surface_cell": {"a": 5.89, "b": 5.89, "gamma": 120.0}}}, "ground_state": {"method": "r²SCAN", "program": "dft", "energy_above_hull_meV_per_atom": 0, "magnetic_order": "ferromagnetic", "kind_of_order_is_decided_in_this_method": false}, "notes_on_the_results": {"notes": ["Another cut of this face gives 1.53 J/m².", "The remaining notes are on the crystal's structure and ground state.", "The magnetic order is undecided, since the lowest states are too close to rank with confidence.", "Spin–orbit coupling takes the ground state's density of states at the Fermi level from 0.29 to 0.36 per eV per atom."]}, "run_times": {"this_property": ["The learned potential PET-OMat, first guess at the structure, which DFT may not use (30 atoms): 8 s on 4 vCPUs (AMD EPYC).", "The learned potential PET-OMat, screening and relaxations of candidate slabs, 4 runs: from 86 s (at most 96 atoms, 1 face) to 7.3 min (at most 162 atoms, 6 faces) on 16 vCPUs (AMD EPYC), summing to 15 min.", "r²SCAN relaxation in a fixed cell, 6 runs (spin-polarised, cell with vacuum): from 96 s (30 atoms, 49 k-points, 8 steps) to 23 min (90 atoms, 21 k-points, 10 steps) on 16 vCPUs (AMD EPYC), summing to 54 min.", "r²SCAN single point, 10 runs (spin-polarised): from 46 s (30 atoms, 500 k-points) to 19 min (90 atoms, 40 k-points, cell with vacuum) on 16 vCPUs (AMD EPYC), summing to 57 min.", "Together these used 33 vCPU-hours.", "These runs were for 6 cuts of its faces together."]}}